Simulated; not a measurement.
{"formula": "Ca2Pt2Bi", "space_group": "C2/c", "property": "relaxed structure and formation energy", "method": {"name": "r²SCAN", "program": "dft", "known_error": "On compounds other than oxides and halides in our tests, it missed measured formation enthalpies by 0.06 eV per atom and volumes by 1.6% on average. Its competing phases and elements may have used any of our builds. Put on one zero, their energies agreed within 0.13 meV per atom in nine of ten, but about one magnetic run in fifty ended in another state."}, "notes": ["A learned potential took the relaxation's first steps, and DFT finished it. No distortion of lower symmetry was looked for, except any that an order of spins or orbitals brings, so the crystal may be unstable against one.", "The values with spin–orbit coupling rest on a further run, with no atom moved. All the others leave it out. In our tests on four compounds of Pb, formation energies lay 0.12 eV per atom below measured enthalpies on average without the coupling, and 0.03 below with it.", "The hull is built from a list of measured and predicted phases of these elements, in the same method. Most of those were relaxed by a learned potential and then loosely by DFT, which in a few left the potential's cell as it was.", "In our tests the cohesive energies of 22 transition metals missed by 0.4 eV per atom on average, and a compound carries its elements' errors in proportion.", "Without spin–orbit coupling, which lowers free atoms of Tl, Pb, Bi and Po, the cohesive energy is too high.", "The states at the Fermi level are averaged over about 0.1 eV.", "The formation energy is relative to fcc Ca, fcc Pt and rhombohedral Bi.", "Our list of phases has no other structure of this formula, so none was compared."], "values": {"formation_energy_eV_per_atom": -0.932, "energy_above_hull_meV_per_atom": 58, "cohesive_energy_eV_per_atom": 4.49, "band_gap_eV": 0.0, "states_at_fermi_level_per_eV_per_atom": 0.4, "unenhanced_sommerfeld_coefficient_mJ_per_K2_per_mol_of_atoms": 0.95, "density_g_per_cm3": 9.74, "volume_Å3_per_atom": 23.16, "magnetic_order": "none", "formation_energy_with_spin_orbit_eV_per_atom": -0.876, "band_gap_with_spin_orbit_eV": 0.0, "states_at_fermi_level_with_spin_orbit_per_eV_per_atom": 0.41, "dimensions_of_bonding": 3, "is_polar": false, "nearest_neighbours_Å": {"Pt–Pt": 2.62, "Pt–Bi": 2.77, "Ca–Pt": 2.99}, "neighbours": {"Ca": "6 Pt at 2.99 to 3.27 Å, 4 Bi at 3.28 to 3.53 Å and 5 Ca at 3.61 to 3.88 Å", "Pt": "2 Pt at 2.62 and 3.18 Å, 2 Bi at 2.77 and 2.89 Å and 6 Ca at 2.99 to 3.27 Å", "Bi": "4 Pt (2 at 2.77 and 2 at 2.89 Å) and 8 Ca at 3.28 to 3.53 Å"}, "lowest_mixture_of_other_formulas": [{"formula": "CaPt2", "space_group": "Fd-3m", "share_of_atoms": 0.5, "formation_energy_eV_per_atom": -1.024, "structure_is_from": "the Materials Project"}, {"formula": "Ca5Bi4", "space_group": "Cmce", "share_of_atoms": 0.3, "formation_energy_eV_per_atom": -1.016, "structure_is_from": "our own calculations"}, {"formula": "CaPtBi", "space_group": "Pnma", "share_of_atoms": 0.2, "formation_energy_eV_per_atom": -0.868, "structure_is_by_analogy": true}], "energy_above_that_mixture_meV_per_atom": 58}, "structure": {"cell": {"a": 10.091, "b": 5.65, "c": 8.387, "beta": 104.33}, "sites": [["Ca", "8f", 0.151, 0.1565, 0.1519], ["Pt", "8f", 0.137, 0.3707, 0.4883], ["Bi", "4e", 0, 0.6836, 0.25]], "relaxed_in": "r²SCAN", "before_relaxation": {"source": "a calculated one from the Alexandria database", "space_group": "C2/c", "cell": {"a": 10.162, "b": 5.689, "c": 8.464, "beta": 104.49}, "sites": [["Ca", "8f", 0.1508, 0.1571, 0.1517], ["Pt", "8f", 0.137, 0.3698, 0.488], ["Bi", "4e", 0, 0.6847, 0.25]]}}, "notes_on_the_results": {"notes": ["No lower state came from starting with parallel spins."]}, "run_times": {"relaxation_and_ground_state": ["The learned potential PET-MAD, first guess at the structure, which DFT may not use (10 atoms): 15 s on 4 vCPUs (AMD EPYC).", "r²SCAN single point, 2 runs (10 atoms): 13 s (160 k-points, light settings) and 14 s (48 k-points, spin-polarised) on 4 vCPUs (AMD EPYC).", "r²SCAN single point, 3 runs (10 atoms): from 8 s (160 k-points, spin-polarised, light settings) to 11 s (405 k-points) on 16 vCPUs (AMD EPYC), summing to 27 s.", "r²SCAN relaxation (10 atoms, 192 k-points, 7 steps): 14 s on 16 vCPUs (AMD EPYC).", "r²SCAN single point with band energies (10 atoms, 200 k-points, bands at 297 k-points): 23 s on 16 vCPUs (AMD EPYC).", "r²SCAN single point with density of states (10 atoms, 75 k-points, 600-point k-mesh for the density of states): 14 s on 16 vCPUs (AMD EPYC).", "r²SCAN+SOC single point with density of states (10 atoms, 75 k-points, 600-point k-mesh for the density of states): 39 s on 16 vCPUs (AMD EPYC).", "Together these used 34 vCPU-minutes."]}}